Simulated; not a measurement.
{"film": "amorphous WO₃", "guest": "Zr", "method": "Plane-wave PAW DFT in our DFT code, at Γ, in fixed periodic cells with one added atom of the guest. Many starts were proposed by a learned potential, and r²SCAN found every structure here, with a cutoff of 330 eV, coarse grids and a held total spin. Energies are single points at those structures, with a free spin and the program's search for lower electronic states, in r²SCAN, r²SCAN+rVV10 and PBEsol at 570 eV, and in HSE06 and DD-PBE0 at 510 eV. (The cutoffs are smooth, and the program's warnings quote their upper ends, 10% higher.) Another method may prefer another site, spin or path than r²SCAN's. DD-PBE0 is PBE0 with 1/ε∞ of exact exchange, here 0.29. A full shell with a wide gap was tested for a magnetic state only in r²SCAN. There is no spin–orbit coupling, and no thermal or zero-point term. A cell's highest filled and lowest empty Kohn–Sham levels are given where they lie at the guest, shifted for its images, which can put them outside the gap.", "cells": "The film is modelled by 6 periodic cells, with no surface, which were chosen from 7 for a low energy and a wide gap. First the learned potential PET-MAD-S 1.6 quenched them from the melt at a median rate of about 70 K/ps, with springs to keep hot anions from pairing. r²SCAN, in an earlier build of our DFT code, then aged each by keeping whichever of over 100 local disturbances lowered it, and r²SCAN+rVV10 relaxed it to zero stress. The cells that are wide enough to use are open ones, with large voids and many terminal O. This record uses 2 of them.", "check_against_measurements": "We found no measured energy of solution or charge level to check these against. Ten ions' bonds in silica, two silicate glasses and As₂Se₃ were a mean of 3.7% from those in X-ray absorption, and mostly too long, which missed our mark of 3%. The measured ions have compensating charges nearby, which these lack, and six are in a glass of another composition.", "known_errors": "Cells scatter by a median 0.14 eV, and in 10 trials another seed's first search moved the stablest energy by a mean of 0.15 eV (each about 6% of a typical one), and at worst by 0.65 eV. In cells four times as large, 9 energies at charge +1 moved by a mean of 0.02 eV (about 1%), 16 at +2 by 0.10 eV (2%), and 10 at higher charges by 0.25 eV (5%), and at worst by 0.53 eV. About a tenth of charged sites have a potential that is centred away from the guest, and can be further off. VASP's r²SCAN, at the same structures, differed from 21 energies of solution by a mean of 0.04 eV (1.5%). A search twice as hard found a site over 0.1 eV lower for 16 of 81 charges, and ended that much higher for 3. Real films have rarer and deeper sites, and other defects, than a few small cells do, and their density may differ.", "film_alone": {"atoms_in_a_cell": {"O": 81, "W": 27}, "density_g_per_cm3": 5.0, "gap_at_Γ_eV": {"r²SCAN": 2.71, "r²SCAN+rVV10": 2.71, "PBEsol": 2.35, "HSE06": 3.7, "DD-PBE0": 4.81}}, "definitions": "An energy of solution is that of moving one atom from its own crystal (hcp Zr, relaxed in each semilocal method on a dense mesh), or from the vacuum, to the lowest site found in a cell. Any electrons go to or from the middle of that method's gap. A real contact sets another Fermi level, and each eV higher adds the charge × 1 eV, so a negative energy needn't mean that the metal dissolves. A charge is the whole cell's, and needn't be the guest's oxidation state. Its images are corrected by Kumagai and Oba's scheme. Charges from 0 to +4 were tried. A learned potential relaxed over 100 starts in a cell, in its voids and its bonds, and at each charge r²SCAN relaxed the lowest few and some others. In cell 1 r²SCAN also started from low sites found there for Pt. In cell 2 r²SCAN also started from low sites found there for Ru, Ti and Pt. The guest replaces no atom, so a slow reaction with the film could end lower. A charge has values only if r²SCAN leaves no loose electron, hole or spin in the film in at least half of the cells, though the film's own bonds may take up or give a pair of electrons. A level under 0 or over the gap lies in a band. Two of the film's atoms count as bonded up to 0.33 Å over their covalent radii's sum, unless both are Si, Ge, B or P and they share two or more N, O or C neighbours. A bond is listed as broken or made only if their distance also changes by over 0.5 Å, and a metal's contacts with metals, Si or Ge aren't listed.", "stablest_charge_at_mid-gap": {"r²SCAN": "+4", "r²SCAN+rVV10": "+4", "PBEsol": "+4", "HSE06": "+4", "DD-PBE0": "+4"}, "its_mean_energy_of_solution_eV": {"from_its_crystal": {"r²SCAN": -11.08, "r²SCAN+rVV10": -10.86, "PBEsol": -10.19}, "from_the_free_atom": {"r²SCAN": -16.75, "r²SCAN+rVV10": -16.82, "PBEsol": -16.97, "HSE06": -17.86, "DD-PBE0": -18.13}}, "references'_moments_μB": {"the_free_atom": 4.0}, "methods_agree_on": {"the_sign_from_its_crystal": true, "the_sign_from_the_free_atom": true}, "by_charge": {"+4": {"mean_from_its_crystal_eV": {"r²SCAN": -11.08, "r²SCAN+rVV10": -10.86, "PBEsol": -10.19}, "mean_from_the_free_atom_eV": {"r²SCAN": -16.75, "r²SCAN+rVV10": -16.82, "PBEsol": -16.97, "HSE06": -17.86, "DD-PBE0": -18.13}, "r²SCAN_lowest_sites": {"cell 1": {"from_its_crystal_eV": -10.55, "charge_correction_in_that_eV": 1.03, "film's_bonds_changed": {"broken": {"W–O": 9}, "made": {"W–O": 8}}, "neighbours_Å": "O 1.98, O 2.04, O 2.05, O 2.08, O 2.10", "guest's_Bader_charge_e": 2.74, "cell's_moment_μB": 0, "atoms_within_3.6_Å_of_the_guest_xyz": "O 0.91 1.48 -0.94; O 1.06 -1.64 -0.57; O -1.34 -0.37 -1.51; O -1.44 0.91 1.19; O 0.93 -0.38 1.85; O -1.29 2.91 -1.25; O -0.28 1.38 -3.19; W -1.50 0.06 -3.26; W 0.49 2.96 -1.99"}, "cell 2": {"from_its_crystal_eV": -11.61, "charge_correction_in_that_eV": 1.09, "film's_bonds_changed": {"broken": {"W–O": 15}, "made": {"W–O": 13}}, "neighbours_Å": "O 2.06, O 2.06, O 2.06, O 2.12, O 2.14, O 2.19", "guest's_Bader_charge_e": 2.73, "cell's_moment_μB": 0, "atoms_within_3.6_Å_of_the_guest_xyz": "O -0.86 -0.78 1.70; O -0.41 0.09 -2.02; O 1.97 0.55 -0.26; O -0.03 -2.08 -0.45; O -1.51 1.51 0.14; O 0.77 1.06 1.75; O 0.80 2.97 -0.57; W -0.14 0.07 3.16; W 2.43 1.95 0.84"}}}}, "charges_with_no_value": {"0": "In r²SCAN an electron lies in the film, away from the guest, in most or all of the cells.", "+1": "In r²SCAN an electron lies in the film, away from the guest, in most or all of the cells.", "+2": "In r²SCAN an electron lies in the film, away from the guest, in most or all of the cells.", "+3": "In r²SCAN an electron lies in the film, away from the guest, in most or all of the cells."}, "run_times": ["the guest's starting places, by geometry alone, 2 runs: 7 to 10 s each on 4 vCPUs (AMD EPYC 9755).", "relaxations with a learned potential, and not DFT, 20 runs (109 atoms): 4 to 22 s each on one shared H100.", "relaxations at each charge, in r²SCAN at the searches' cutoff, in our DFT code, 2 runs (109 atoms): 127 to 148 s each on one H100.", "relaxations at each charge, in r²SCAN at the searches' cutoff, in our DFT code, 4 runs (109 atoms): 2 to 471 s each on 4 vCPUs (AMD EPYC 9755).", "single points in r²SCAN, then r²SCAN+rVV10, then PBEsol, with the search for lower states, in our DFT code, 4 runs (108 to 109 atoms): 149 to 237 s each on 8 vCPUs (AMD EPYC, AMD EPYC 9755).", "single points in HSE06, then DD-PBE0, with the search for lower states, in our DFT code, 2 runs (108 atoms): 16 to 29 s each on one H200.", "relaxations of the film with the guest taken out, in r²SCAN at the searches' cutoff, in our DFT code, 2 runs (108 atoms): 158 to 216 s each on 4 vCPUs (AMD EPYC 9755).", "single points in r²SCAN, with the search for lower states, in our DFT code, 2 runs (108 atoms): 133 to 134 s each on 8 vCPUs (AMD EPYC 9755).", "single points in HSE06, then DD-PBE0, with the search for lower states, in our DFT code, 2 runs (109 atoms): 23 to 24 s each on one H100.", "the free atom in r²SCAN, in our DFT code (1 atoms): 1,480 s on 8 vCPUs (AMD EPYC 9755).", "the free atom in r²SCAN+rVV10, in our DFT code (1 atoms): 1,393 s on 8 vCPUs (AMD EPYC 9755).", "the free atom in PBEsol, in our DFT code (1 atoms): 1,204 s on 8 vCPUs (AMD EPYC 9755).", "the free atom in HSE06, in our DFT code (1 atoms): 2,988 s on 8 vCPUs (AMD EPYC 9755).", "the free atom in DD-PBE0, in our DFT code (1 atoms): 1,739 s on 8 vCPUs (AMD EPYC 9755).", "the guest's own crystal, relaxed in r²SCAN, in our DFT code (2 atoms): 22 s on 8 vCPUs (AMD EPYC 9755).", "the guest's own crystal, relaxed in r²SCAN+rVV10, in our DFT code (2 atoms): 23 s on 8 vCPUs (AMD EPYC 9755).", "the guest's own crystal, relaxed in PBEsol, in our DFT code (2 atoms): 19 s on 8 vCPUs (AMD EPYC 9755)."]}